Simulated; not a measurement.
{"formula": "Sr2CaWO6", "space_group": "P2_1/c", "property": "point defect", "of": {"defect": "Ca on Sr's site"}, "method": {"name": "r²SCAN supercell at one k-point, searched from several starting structures in PBEsol, corrected for its size, and set against HSE06's band edges", "program": "VASP 6.6.1, with our DFT code for the band edges and the permittivity, and pydefect 0.10.1 for the correction"}, "notes": ["Charges from +2 to −2 were calculated, in a supercell of 80 atoms whose images lie 11.5 Å apart. There, at one mean-value k-point, away from Γ, VASP relaxed 16 defect structures with PBEsol, and then, with r²SCAN, the best at each charge that the defect held. A relaxation stops, often at its first step in the second functional, once it is predicted to gain under 4 meV more in the first or 8 meV in the second, and that gain is counted. One that runs out of steps may have up to 50 meV left. The size correction (after Kumagai and Oba) uses a static permittivity of 19 to 21 by axis.", "O₂ is taken as no richer than at 1000 K and 1 bar, and all else is at 0 K.", "An electron that might trap itself beside it wasn't sought. This Ca has no valence electron left to give once the defect's charge is 0, so at +2 the further holes are on the host's atoms. Only the nearest neighbours are listed, so longer bonds may be left out. In such a compound of W, HSE06's gap may be too wide as well as too narrow, and the levels' depths err with it. The edges' error also passes into the formation energies of charged states, and of those with a shallow or localised carrier.", "The remaining notes are on the crystal's structure and ground state.", "In a wide-gap oxide of Ti, V, Nb, Ta, Mo or W, the gap in r²SCAN is typically 0 to 15% below the measured edge of absorption, by our tests."], "caution": "Some of these results are doubtful; see the notes after them.", "structure": {"cell": {"a": 5.759, "b": 5.876, "c": 10.026, "beta": 125.22}, "sites": [["Sr", "4e", 0.2391, 0.0426, 0.7485], ["Ca", "2a", 0, 0, 0], ["W", "2d", 0.5, 0, 0.5], ["O", "4e", 0.1918, 0.1874, 0.4602], ["O", "4e", 0.2691, 0.7325, 0.4524], ["O", "4e", 0.3557, 0.0271, 0.2733]], "relaxed_in": "r²SCAN", "starting_structure": "a measured one from the Crystallography Open Database"}, "values": {"host_band_gap_eV": 4.63, "stable_charges": [0], "further_charges_may_be_stable": true, "transition_levels": [], "formation_energy_with_fermi_level_at_valence_band_top_eV": {"0": 0.17}, "formation_energy_with_fermi_level_in_mid_gap_eV": 0.17, "growth_for_these_energies": {"favours_the_defect": "most", "chemical_potentials_from_elements_at_0_K_eV": {"Ca": -2.68, "Sr": -2.68}, "in_equilibrium_with": ["solid Ca₃WO₆ from the Materials Project"]}, "opposite_growth": {"chemical_potentials_from_elements_at_0_K_eV": {"Ca": -5.72, "Sr": -5.07}, "in_equilibrium_with": ["solid Sr₃WO₆ from the Materials Project"], "adds_to_formation_energy_eV": 0.65}}, "ground_state": {"method": "r²SCAN", "program": "our DFT code", "energy_above_hull_meV_per_atom": 0, "magnetic_order": "none"}, "notes_on_the_results": {"notes": ["Aligned by the mean electrostatic potential, HSE06's valence-band top lies 0.75 eV below r²SCAN's, and its conduction-band bottom 0.39 eV above r²SCAN's, whose gap is 3.49 eV with the supercell's settings. These values leave out spin–orbit coupling, which narrows the ground state's gap by 0.04 eV. Unless it is said below, a deep level stays put while those edges move, so its depth changes by that edge's shift.", "The charges' crossing (+2/0) lies 0.64 eV above the valence-band top.", "At a charge of 0, it has 8 O at 2.40 to 2.93 Å, where Sr had 8 O at 2.50 to 2.91 Å. At a charge of +2, it has 9 O at 2.37 to 3.07 Å, where Sr had 8 O at 2.50 to 2.91 Å, and lies 0.4 Å off the site, and 2 O atoms have moved 0.7 to 0.8 Å towards the defect's site, and two O have formed a bond of 1.52 Å. At a charge of +1 the defect has the localised hole. 69% of its orbital is on one O, with 20% on another O nearby. The first O's bond to W, of 1.94 Å, lengthens by 0.17 Å, its 2 bonds to Ca, of 2.31 to 2.40 Å, lengthen by between 0.06 and 0.11 Å, and its bond to Sr, of 2.63 Å, lengthens by 0.02 Å.", "The following capture's numbers are only for information, and aren't settled, since the energy of one of its two charges isn't. At a charge of +1 the defect can capture an electron from the conduction-band bottom, which frees 3.66 eV. The atoms then move, by 4.3 amu^½ Å in mass-weighted distance, and give 1.40 eV to phonons, so the emission peaks at 2.26 eV. Of that relaxation, 0.37 eV is the correction for the cell's size, mostly for the ions' polarisation beyond it. The motion and its forces are only those within the cell. By the forces that set off that motion, the phonons' mean energy is 48 meV, and so the Huang–Rhys factor is 29. That makes the band 0.61 eV wide at half its height in the cold, and 0.71 eV at 300 K. The two states' parabolas cross 0.91 eV up, which is the classical barrier to capture without light. Any error in HSE06's gap passes into these energies.", "A hole traps itself beside it by 0.97 eV, and in the perfect crystal by 0.88 eV, so the defect hardly binds it, and the energy and levels at a charge of +1 aren't counted. Whether a charge more positive than 0 is stable isn't known, since that turns on an energy that this method can't give.", "These numbers aren't settled, and are only for information. With the Fermi level at the valence-band top, the formation energy came out at −1.11 eV at a charge of +2 and −0.80 eV at +1. A localised carrier's energy is from an orbital of the distorted cell without it, and moves with its band edge from r²SCAN to HSE06. Counted from the valence-band top, the runs put the level (+2/+1) at 0.31 eV and the level (+1/0) at 0.97 eV."], "on_the_method": {"known_error": "This sort of defect wasn't checked systematically, but donors' levels deeper than 0.1 eV were 0.4 eV from measured ones on average, and anion vacancies' 0.6 eV; formation energies were 0.5 eV off for Schottky and Frenkel pairs, nearly all in halides, and a like calculation of neutral oxygen vacancies was 0.8 eV off."}}, "run_times": {"this_property": ["Our DFT code, r²SCAN single point (20 atoms, 36 k-points): 10 s on 4 vCPUs (Intel Xeon).", "Our DFT code, HSE06 single point with band energies (20 atoms, 24 k-points, bands at 5 k-points): 2.0 min on 16 vCPUs (AMD EPYC).", "Our DFT code, r²SCAN single point with band energies (20 atoms, 64 k-points, bands at 4 k-points): 17 s on 4 vCPUs (AMD EPYC).", "Our DFT code, r²SCAN DFPT Γ-point phonons, permittivity and Born charges with their ground state (20 atoms, 36 k-points, further k-points of its own for the field's response): 57 s on 16 vCPUs (AMD EPYC).", "pydefect, finite-size charge corrections, 23 runs: 2 to 4 s each on 4 vCPUs (AMD EPYC), summing to 69 s.", "Its runs, timed or not, include those on the perfect crystal, and any on an element, but not those behind its hull of competing phases."]}}